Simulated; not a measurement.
{"step": "Ti(N(CH3)2)2Cl* + Al(CH3)3Cl* → Ti(N(CH3)2)2(CH3)Cl* + Al(CH3)2Cl*", "face": "Al₃Ti(110)", "about": "Part of a network of reactions for the thermal atomic layer deposition of Al3Ti on itself. The slab was cut from the crystal at rev-vdW-DF2's lattice (a = 3.833, c = 8.610 Å), and is 8.1 Å thick, with its lowest 57% of atoms held and Al outermost. In rev-vdW-DF2 it had the lowest surface energy of 23 endings of 9 low-index faces that aren't polar, each in its smallest cell, at chemical potentials midway between those of the film's equilibria with its two neighbouring solids. In rev-vdW-DF2's tests of this slab with Cl, CO and an adatom, a finer k-mesh than the energies' moved an energy of adsorption by up to 0.03 eV (1.9%), a wider cell (where the site was the same) by 0.007 eV (0.5%), and more held layers by 0.07 eV (4.5%), where the percentages are of those energies' mean size.", "method": "Plane-wave PAW DFT in our DFT code. rev-vdW-DF2 made the structures and vibrations, from starts that learned potentials proposed, and r²SCAN+rVV10, optB88-vdW and RPBE are single points on those structures. optB88-vdW is close kin to rev-vdW-DF2, so their agreement shows little, and RPBE has no dispersion, so it binds large fragments too weakly. A star marks what is adsorbed. Each fragment is alone in its cell on a clean face, where a film that grows is crowded and rough. Energies are electronic, with no zero-point energy unless they say so. The slab is Al88Ti24, with its lowest 64 atoms held, in a cell of 1.87 nm² by 27.5 Å, with a dipole correction. Its k-mesh is 2×2 shifted for structures and 2×2 shifted for energies, which are extrapolated from a Gaussian smearing of 0.2 eV. Each energy had a search for lower electronic states. rev-vdW-DF2's also tested for a magnet, and the other methods have spin only where it found one. Wavenumbers are with the slab held still, so by the reduced mass the stretch of a bond to one of its atoms is too low, by up to about half where that atom is much the lighter. Reactants and products are each at their lowest found, and apart, from runs that aren't among those timed here. For a metal complex that any cycle doses, a whole silane, H2, O2, O3 and N2O, that is only among the forms in which it lands from the gas. Atoms count as bonded within 1.22 times the sum of their covalent radii plus 0.1 Å, and hollows of different stacking aren't told apart.", "search": "The learned potential PET-MAD began 36 scans and 80 guesses with the bonds half made, and refined the lowest, which it also tried at 24 other places. Another learned potential climbed from 32 copies of the lowest tops. DFT tried 2 of the lowest paths, and a lower one may exist. Moves between sites and conformers are taken to be faster than the step. One calculator jumped between all these structures, which is the likely cause of any warning on its trajectory's energy.", "known_errors": ["Against 15 barriers of small molecules on Ru, Rh, Ir and NiAl, derived from measurements (three are those of functionals that match molecular beams, one of them RPBE), the mean absolute error was 0.41 eV (46% of the mean size) in rev-vdW-DF2, 0.50 (55%) in r²SCAN+rVV10, 0.35 (39%) in optB88-vdW and 0.16 (18%) in RPBE. On average rev-vdW-DF2 put the 7 from the gas 0.56 eV (77%) too low, the 5 splittings on the surface 0.29 eV (31%) too low and the 3 recombinations 0.28 eV (22%) too high. In rev-vdW-DF2, 29 differences between them of over 0.2 eV (0.87 on average) were 58% off, and 86% had the right sign. So rev-vdW-DF2 missed our pass mark (0.2 eV and 25%, with differences under 50% off and 85% right in sign). RPBE met it. Trends between faces are barely tested. No measured case had a halogen, a precursor or a large ligand, or was on Mo or a silicide.", "In all 26 whole reactions that were checked against tabulated enthalpies (of metal halides, carbonyls and RuO₄), all four methods put the way from the gaseous precursor to the film too far uphill, by a mean 1.6 to 1.9 eV a molecule (47% to 57% of the mean size). Their spread doesn't show this error, and how it's shared among the steps is unknown.", "A random 162 steps were searched again on PET-MAD alone, about three times as hard and from another seed. In rev-vdW-DF2 its top was over 0.1 eV lower (about 14% of a typical barrier) in 24, and that much higher in 11. Only 10 of the lower ones were converged saddles that lead to the products, and those were at most 0.5 eV lower.", "As a test of the program alone, VASP made r²SCAN+rVV10 single points on the same structures for 1099 steps of smaller fragments without spin. Its barriers differed from our DFT code's by a mean 0.004 eV (0.6% of their mean size), and by at most 0.03."], "outcome": "The top is a saddle that was converged on DFT's forces, with a negative curvature along its mode. DFT relaxations from its two sides gave the structures before and after it. Those could stop at 0.05 eV/Å, so either may be a shelf and no true minimum.", "top_above_the_reactants_eV": {"rev-vdW-DF2": 1.19, "r²SCAN+rVV10": 1.24, "optB88-vdW": 1.13, "RPBE": 1.46, "range": "0.33 eV, 26% of their mean size (0.11 eV without RPBE)"}, "reaction_energy_eV": {"rev-vdW-DF2": -0.22, "r²SCAN+rVV10": -0.22, "optB88-vdW": -0.1, "RPBE": 0.34, "range": "0.56 eV, 255% of their mean size (0.12 eV without RPBE)", "signs": "differ, but only by RPBE's"}, "rates": {"about": "By transition-state theory, at kT/h over the highest in free energy of the top and the two sides, with no tunnelling, diffusion or count of equivalent paths. Where two fragments meet, a constant is per site, and is to be multiplied by both coverages. The adsorbate's atoms vibrate harmonically on a rigid slab, with imaginary modes and those under 50 cm⁻¹ raised to that, which understates the entropy of what is loosely bound.", "°C": [200, 300, 400], "forward": {"rev-vdW-DF2_zero_point_change_to_the_top_eV": -0.01, "rev-vdW-DF2_prefactor_over_the_top_at_300_°C_per_s": "3.9e+11", "log10_rate_constant_per_s": {"rev-vdW-DF2": [-1.0, 1.2, 2.7], "r²SCAN+rVV10": [-1.5, 0.8, 2.4], "optB88-vdW": [-0.3, 1.7, 3.2], "RPBE": [-3.9, -1.2, 0.7], "range": [3.6, 2.9, 2.5], "range_without_RPBE": [1.2, 0.9, 0.8]}}, "backward": {"rev-vdW-DF2_zero_point_change_to_the_top_eV": -0.04, "rev-vdW-DF2_prefactor_over_the_top_at_300_°C_per_s": "3.4e+13", "log10_rate_constant_per_s": {"rev-vdW-DF2": [-1.1, 1.5, 3.3], "r²SCAN+rVV10": [-1.6, 1.1, 3.0], "optB88-vdW": [0.8, 3.1, 4.7], "RPBE": [2.0, 4.1, 5.5], "range": [3.6, 3.0, 2.5], "range_without_RPBE": [2.4, 2.0, 1.7]}}}, "in_rev-vdW-DF2": {"apart": {"Ti(N(CH3)2)2Cl*": "Ti to 4 Al and 1 Ti; N to 1 Al (×2)", "Al(CH3)3Cl*": "C to 1 Al; Cl to 1 Al", "Al(CH3)2Cl*": "Al to 4 Al and 1 Ti; Cl to 2 Al", "Ti(N(CH3)2)2(CH3)Cl*": "Ti to 4 Al and 1 Ti; C to 1 Al; N to 1 Al (×2); Cl to 1 Al"}, "along_the_path": {"before": {"eV_against_the_top_on_the_structures_mesh": -0.95, "parting_Al21–C22_Å": 1.97, "forming_Ti1–C22_Å": 5.32, "bonded": "Ti to 4 Al and 1 Ti; N to 1 Al (×2); Cl to 1 Al; C to 1 Al"}, "top": {"eV_against_the_top_on_the_structures_mesh": 0.0, "parting_Al21–C22_Å": 2.08, "forming_Ti1–C22_Å": 3.65, "bonded": "Ti to 4 Al and 1 Ti; N to 1 Al (×2); Cl to 1 Al"}, "after": {"eV_against_the_top_on_the_structures_mesh": -0.85, "parting_Al21–C22_Å": 2.85, "forming_Ti1–C22_Å": 2.32, "bonded": "Ti to 4 Al and 1 Ti; N to 1 Al (×2); Cl to 1 Al; C to 1 Al"}}, "at_the_top": {"bonds_to_the_slab_Å": {"Ti1–Ti(s)": [2.76], "Ti1–Al(s)": [2.87, 2.9, 2.93, 3.06], "N6–Al(s)": [1.98], "N15–Al(s)": [1.99], "Cl20–Al(s)": [2.42]}, "own_bonds_Å": {"Ti1–N6": 2.21, "C2–N6": 1.49, "N6–C7": 1.48, "Ti1–N15": 2.18, "C11–N15": 1.48, "N15–C16": 1.49, "Ti1–Cl20": 2.39, "Al21–C22": 2.08, "Al21–C26": 2.0, "Al21–C30": 2.02, "Al21–Cl34": 2.19}, "bader_charge_e": -1.8, "bader_charges_e": {"Ti1": 1.24, "C2": 0.29, "N6": -1.36, "C7": 0.29, "C11": 0.28, "N15": -1.36, "C16": 0.29, "Cl20": -0.73, "Al21": 2.31, "C22": -0.59, "C26": -0.68, "C30": -0.66, "Cl34": -0.84}, "work_function_eV": {"clean": 4.31, "with_it": 5.22}, "d_band_centre_of_the_bonded_atoms_when_clean_eV": 1.23, "moment_of_the_cell_μB": 0.22, "largest_move_of_a_slab_atom_Å": 0.19, "wavenumbers_cm-1": "80i 41i 22 44 48 55 67 73 82 111 120 129 137 146 153 159 173 177 181 193 195 197 216 227 233 247 249 257 267 274 289 308 327 362 394 408 415 459 506 511 521 541 544 575 605 665 667 712 876 882 948 1002 1003 1062 1067 1077 1083 1117 1122 1125 1147 1190 1192 1352 1375 1378 1382 1385 1393 1398 1403 1413 1414 1418 1423 1437 1438 1441 1445 1452 1454 2861 2879 2880 2891 2892 2899 2909 2940 2949 2949 2955 2957 2965 2967 2971 2972 3016 3018 3028 3033 3044", "structure_Å": "Ti1 0.00 0.00 1.52; C2 -2.25 -1.87 2.85; H3 -1.78 -2.71 2.33; H4 -1.83 -1.82 3.87; H5 -3.33 -2.09 2.94; N6 -2.05 -0.60 2.11; C7 -2.91 0.40 2.79; H8 -2.93 1.35 2.23; H9 -3.94 0.02 2.87; H10 -2.54 0.61 3.81; C11 2.80 -0.77 2.66; H12 2.68 -1.66 2.04; H13 3.88 -0.54 2.73; H14 2.44 -1.00 3.68; N15 2.07 0.39 2.09; C16 2.47 1.58 2.89; H17 3.58 1.61 2.95; H18 2.08 1.52 3.92; H19 2.12 2.51 2.44; Cl20 -0.47 2.21 2.32; Al21 2.18 -4.63 3.67; C22 0.79 -3.30 2.86; H23 0.59 -2.54 3.63; H24 -0.12 -3.86 2.63; H25 1.18 -2.81 1.95; C26 4.05 -4.00 3.39; H27 4.27 -3.71 2.34; H28 4.78 -4.78 3.66; H29 4.28 -3.12 4.02; C30 1.77 -6.48 2.99; H31 0.77 -6.54 2.51; H32 2.50 -6.89 2.26; H33 1.76 -7.17 3.85; Cl34 1.64 -4.52 5.79; Ti(s) -0.01 -0.05 -1.24; Al(s) -2.43 -0.85 0.19; Al(s) 2.42 0.73 0.16; Al(s) 0.21 2.51 0.02; Al(s) -0.26 -2.61 -0.05"}}, "notes": ["Whatever has over nine atoms other than H is in a wider cell than the rest. Each energy is taken against its own cell's clean slab."], "doubts": ["Some of these results are doubtful; see the notes after them."], "notes_on_the_results": {"doubts": ["The top has a moment in r²SCAN+rVV10 that differs from rev-vdW-DF2's by over 2 μB, so that energy may include the slab's own magnetism."]}, "run_times": ["a search for a fragment's poses with the learned potential PET-MAD (132 atoms): 888 s on 16 vCPUs (Intel Xeon).", "a search for a step's saddles with the learned potential PET-MAD (146 atoms): 6,774 s on 16 vCPUs (AMD EPYC).", "rev-vdW-DF2 search for a saddle and its ends in our DFT code, with the learned potential PET-MAD choosing the steps (146 atoms): 25,398 s on 16 vCPUs (Intel Xeon).", "rev-vdW-DF2 relaxation of a slab in our DFT code (112 atoms): 39 s on 16 vCPUs (AMD EPYC).", "rev-vdW-DF2 single point on a slab in our DFT code, with a search for lower electronic states, 3 runs (112 to 146 atoms): 21 to 653 s each on 16 vCPUs (AMD EPYC, Intel Xeon).", "r²SCAN+rVV10 single point on a slab in our DFT code, with a search for lower electronic states, 2 runs (112 to 146 atoms): 121 to 1,120 s each on 16 vCPUs (AMD EPYC).", "optB88-vdW single point on a slab in our DFT code, with a search for lower electronic states, 2 runs (112 to 146 atoms): 41 to 435 s each on 16 vCPUs (AMD EPYC, Intel Xeon).", "RPBE single point on a slab in our DFT code, with a search for lower electronic states, 2 runs (112 to 146 atoms): 27 to 378 s each on 16 vCPUs (AMD EPYC, Intel Xeon).", "searches for saddles and their ends with a learned potential, and not DFT (146 atoms): 40 s on one shared H100.", "rev-vdW-DF2 force constants of an adsorbate by finite differences in our DFT code, 6 runs (146 atoms): 1,247 to 2,916 s each on 16 vCPUs (AMD EPYC, Intel Xeon)."]}